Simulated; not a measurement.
{"formula": "NH4(HF)3F", "space_group": "R3c", "property": "band gap", "method": {"name": "HSE06, without phonons or spin–orbit coupling, but for the values that name the coupling", "program": "dft", "known_error": "In our tests on crystals of molecules or rare-gas atoms, HSE06's gap was 2 to 4.6 eV narrower than our G₀W₀'s and 3.8 narrower than one measured band gap, though 0.3 above one edge of absorption."}, "notes": ["Coordinates of k are in the reciprocal axes of the conventional cell."], "structure": {"cell": {"a": 7.616, "c": 11.594}, "sites": [["N", "6a", 0, 0, 0], ["H", "6a", 0, 0, 0.0883], ["H", "18b", 0.0077, 0.1899, 0.2574], ["H", "18b", 0.0119, 0.1332, 0.9718], ["F", "6a", 0, 0, 0.2472], ["F", "18b", 0.0151, 0.3214, 0.266]], "relaxed_in": "r²SCAN+rVV10", "starting_structure": "a measured one from the Crystallography Open Database"}, "values": {"band_gap_eV": 9.83, "gap_type": "indirect, but nearly direct", "valence_top_at": "zone-boundary point k = (0, 0.5, 1)", "conduction_bottom_at": "Γ", "least_direct_gap_eV": 9.86, "least_direct_gap_at": "Γ", "band_gap_with_spin_orbit_eV": 9.83}, "ground_state": {"method": "r²SCAN+rVV10", "program": "dft", "energy_above_hull_meV_per_atom": 0, "band_gap_eV": 8.23, "magnetic_order": "none"}, "notes_on_the_results": {"notes": ["Spin–orbit coupling doesn't change the gap in r²SCAN on this structure, and so is taken not to change HSE06's.", "The remaining notes are on the crystal's structure and ground state.", "Its volume ends 8% smaller than in the measured structure from which it began. The calculation leaves out thermal and zero-point expansion."]}, "run_times": {"this_property": ["HSE06 single point with band energies (24 atoms, 32 k-points, bands at 2 k-points): 16 s on 16 vCPUs (AMD EPYC).", "r²SCAN single point, 2 runs (24 atoms): 6 s (50 k-points) and 12 s (200 k-points) on 4 vCPUs (AMD EPYC).", "r²SCAN single point with band energies (24 atoms, 50 k-points, bands at 60 k-points): 6 s on 16 vCPUs (AMD EPYC).", "r²SCAN single point with band energies (24 atoms, 50 k-points, bands at 28 k-points): 10 s on 4 vCPUs (AMD EPYC).", "r²SCAN+SOC single point with band energies (24 atoms, 50 k-points, with a search for the band edges over many further k-points): 18 s on 16 vCPUs (AMD EPYC).", "Together these used 13 vCPU-minutes.", "Of these, the runs added for a study of the band edges with spin–orbit coupling (methods run: r²SCAN, r²SCAN+SOC) used 8.3 vCPU-minutes.", "A calculation may also rest on runs that weren't added for it."]}}